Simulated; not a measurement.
{"formula": "BeSnP2", "space_group": "I-42d", "property": "Raman spectrum", "method": {"name": "harmonic modes at Γ, from force constants, Born charges and Raman tensors by perturbation theory in r²SCAN, with Placzek's formula for a powder's areas at 532 nm and 300 K, off resonance", "program": "The DFT code, with our own scripts for the modes, their symmetries and their areas", "known_error": "In our tests on 40 insulators, half of 110 measured Raman lines were met within 1.4%, and nine in ten within 7%; the line of largest area was the one that is measured strongest in 8 of 10 crystals (whose spectra we took from memory), and no efficiency was set against a measured one."}, "notes": ["Strongest means of largest area. Widths aren't calculated, and a narrow line may stand taller.", "Only a few kinds of bond are examined in naming a mode's motion, so it may also stretch others.", "The values leave out spin–orbit coupling.", "The remaining notes are on the crystal's structure and ground state.", "The gap in r²SCAN is typically 20 to 30% too narrow, by our tests."], "caution": "Some of these results are doubtful; see the notes after them.", "values": {"lines_allowed_by_symmetry": 13, "strongest_line_cm-1": 312, "strongest_line_percent_of_area": 49, "strongest_line_efficiency_1e-9_per_cm_per_sr": 10000, "total_efficiency_1e-9_per_cm_per_sr": 21000, "lines": [{"frequency_cm-1": 106, "symmetry": "E", "area_percent_of_strongest": "<1", "kinetic_energy_and_motion": "Sn 82%, P 17%"}, {"frequency_cm-1": 137, "symmetry": "B1", "area_percent_of_strongest": "<1", "kinetic_energy_and_motion": "Sn 87%"}, {"frequency_cm-1": 171, "symmetry": "B2", "area_percent_of_strongest": 17, "kinetic_energy_and_motion": "P 55%, Sn 27%, Be 18%"}, {"frequency_cm-1": 209, "symmetry": "E", "area_percent_of_strongest": 9, "kinetic_energy_and_motion": "P 67%, Sn 17%, Be 16%"}, {"frequency_cm-1": 312, "symmetry": "A1", "area_percent_of_strongest": 100, "kinetic_energy_and_motion": "P 100%"}, {"frequency_cm-1": 312, "symmetry": "E", "area_percent_of_strongest": 1, "kinetic_energy_and_motion": "P 68%, Sn 23%"}, {"frequency_cm-1": 338, "symmetry": "E", "area_percent_of_strongest": 14, "kinetic_energy_and_motion": "P 85%, Sn 15%"}, {"frequency_cm-1": 343, "symmetry": "B1", "area_percent_of_strongest": 1, "kinetic_energy_and_motion": "P 82%"}, {"frequency_cm-1": 357, "symmetry": "B2", "area_percent_of_strongest": 37, "kinetic_energy_and_motion": "P 89%"}, {"frequency_cm-1": 485, "symmetry": "E", "area_percent_of_strongest": 7, "kinetic_energy_and_motion": "Be 89%; stretches Be–P"}, {"frequency_cm-1": 538, "symmetry": "E", "area_percent_of_strongest": 15, "kinetic_energy_and_motion": "Be 81%, P 19%; stretches Be–P"}, {"frequency_cm-1": 555, "symmetry": "B1", "area_percent_of_strongest": 2, "kinetic_energy_and_motion": "Be 93%; stretches Be–P"}, {"frequency_cm-1": 569, "symmetry": "B2", "area_percent_of_strongest": 2, "kinetic_energy_and_motion": "Be 77%, P 23%; stretches Be–P"}], "optical_modes_by_where_symmetry_allows_them": {"Raman": "A1 + 3B1", "Raman and infrared": "3B2 + 6E", "neither Raman nor infrared": "2A2"}, "mean_electronic_permittivity": 9.81}, "structure": {"cell": {"a": 5.408, "c": 10.874}, "sites": [["Be", "4a", 0, 0, 0], ["Sn", "4b", 0, 0, 0.5], ["P", "8d", 0.1986, 0.25, 0.125]], "relaxed_in": "r²SCAN", "starting_structure": "a calculated one from the Materials Project"}, "ground_state": {"method": "r²SCAN", "program": "dft", "energy_above_hull_meV_per_atom": 5, "magnetic_order": "none"}, "notes_on_the_results": {"notes": ["In the vibration at 312 cm⁻¹, with the largest move of an atom taken as 0.1 Å, the first-order changes of length include +0.05 Å for Be–P (2.20 Å long) and −0.06 Å for Sn–P (2.52 Å long).", "With a least direct gap of only 1.38 eV in r²SCAN, the Raman strengths are rough, and in our test a gap of 1.2 eV gave ZnO the wrong strongest line. They grow fast as a gap narrows, so any error in the gap shows in them, and a laser of 2.33 eV that is near the real gap, or above it, gives other strengths, by resonance.", "Polar modes are given at their transverse frequencies, with only the Raman area that is scattered within about 15 cm⁻¹ of those. Their longitudinal and oblique waves scatter at other frequencies, up to 590 cm⁻¹, and are left out of the lines, the total and the shares.", "A separate calculation of its harmonic spectrum, by frozen waves, found no imaginary mode at its own wavevectors."]}, "run_times": {"this_property": ["r²SCAN DFPT Γ-point phonons, permittivity and Born charges with their ground state (8 atoms, 147 k-points, 8×8×8 k-mesh for the density and further k-points of its own for the field's response): 29 s on 16 vCPUs (AMD EPYC).", "r²SCAN DFPT Raman tensors and χ⁽²⁾ with their ground state (8 atoms, 5×5×5 k-mesh, 9×9×9 k-mesh for the density and further k-points of its own for the field's response): 2.3 min on 16 vCPUs (AMD EPYC).", "Together these used 45 vCPU-minutes."]}}